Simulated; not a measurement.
{"formula": "CsNa3P4O12·4H2O", "space_group": "Imm2", "property": "orbital make-up of the electronic states", "method": {"name": "r²SCAN, with Löwdin's projections of the states", "program": "our DFT code", "known_error": "In our tests on 61 crystals, our DFT code and VASP agreed within 0.05 eV on a centre and 1 point on a share nine times in ten, but another choice of orbitals often changes a share by 10 to 60% of itself, and typically moves a centre by 0.1 eV, or by 0.3 for an early metal's d and 0.7 for a metal's p."}, "notes": ["Our DFT code projects the states on free atoms' orbitals, made orthogonal by Löwdin's method, and our own script averages over energy, so counts and shares are approximate.", "A shell's centre is the mean energy of the middle 80% of its filled states, over all its element's atoms, and its marks are the means around their 10% and 90% points. Its count includes its share of the bonds, so a formally empty shell has one too.", "What a shell has below the lowest energy that is counted, as in the 2s bands of N, O and F, is left out, so its count can be short.", "Energies are from the valence-band top, and states are counted down to −12 eV, or −17 for Cs 5p. A shell may have gaps between its marks, so its centre is a mean and needn't be a level. Weight in a distant band can pull a mark far out, and the centre too.", "The shares of the highest filled and the lowest empty state are means over any states that are degenerate with them. Those within 0.3 eV can differ, since a flatter band nearby can outweigh that state.", "The empty d shell of Cs isn't projected on, so the other atoms' shares take in part of that weight.", "These states are calculated without spin–orbit coupling, which would split Cs 5p.", "The remaining notes are on the crystal's structure and ground state.", "The gap in r²SCAN is typically 20 to 30% too narrow, by our tests."], "caution": "Some of these results are doubtful; see the notes after them.", "structure": {"cell": {"a": 7.765, "b": 14.376, "c": 6.949}, "sites": [["Cs", "2a", 0, 0, -0.0099], ["Na", "2b", 0, 0.5, 0.3217], ["Na", "4d", 0, 0.2795, 0.2729], ["H", "8e", 0.0993, 0.2444, 0.9038], ["H", "8e", 0.0989, 0.3598, 0.6557], ["P", "8e", 0.1952, 0.1018, 0.5039], ["O", "4c", 0.2016, 0, 0.4043], ["O", "4d", 0, 0.1066, 0.5802], ["O", "4d", 0, 0.2147, 0.9626], ["O", "4d", 0, 0.3696, 0.5718], ["O", "8e", 0.1962, 0.3953, 0.1789], ["O", "8e", 0.2215, 0.169, 0.3429]], "relaxed_in": "r²SCAN", "starting_structure": "a measured one from the Crystallography Open Database"}, "values": {"filled_shells": {"Cs 5p": {"electrons_per_atom": 6.0, "centre_eV": -5.53, "lower_mark_eV": -6.0, "upper_mark_eV": -4.4}, "H 1s": {"electrons_per_atom": 0.4, "centre_eV": -5.94, "lower_mark_eV": -6.6, "upper_mark_eV": -3.1}, "P 3p": {"electrons_per_atom": 1.2, "centre_eV": -5.22, "lower_mark_eV": -9.7, "upper_mark_eV": -1.5}, "O 2p": {"electrons_per_atom": 5.0, "centre_eV": -2.49, "lower_mark_eV": -6.6, "upper_mark_eV": -0.3}}, "shares_within_0.3_eV_of_the_valence_band_top_percent": {"O 2p": 97, "P 3p": 1, "the rest": 2}, "shares_within_0.3_eV_of_the_conduction_band_bottom_percent": {"H 1s": 11, "O 2p": 3, "the rest": 85}, "shares_of_the_highest_filled_state_percent": {"O 2p": 97, "P 3p": 1, "the rest": 2}, "shares_of_the_lowest_empty_state_percent": {"H 1s": 11, "O 2p": 2, "the rest": 87}}, "ground_state": {"method": "r²SCAN", "program": "our DFT code", "energy_above_hull_meV_per_atom": 33, "magnetic_order": "none"}, "notes_on_the_results": {"notes": ["The highest energy at which Cs 5p holds most of the states is −5.48 eV, with no empty range between that and the next filled states.", "The rest of the states lies in shells that aren't named, such as most elements' outer s, or in no orbital, as between the atoms. At the conduction-band bottom it is so large that the named shells are a poor description. Most metals' empty p shells aren't projected on, so their neighbours' counts and shares take in part of that weight."]}, "run_times": {"this_property": ["Our DFT code, r²SCAN single point with density of states (32 atoms, 4×4×4 k-mesh, 9×9×9 k-mesh for the density of states): 72 s on 16 vCPUs (AMD EPYC)."]}}